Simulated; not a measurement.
{"defect": "interstitial B", "place": "0.6 Å into the Si from interface 1, Si(001) under SiO₂", "stack": "SiO₂ on Si(001) (model 2)", "series": ["an interstitial at one place by the interface (at atom O238) in a stack of SiO₂ on Si(001) (model 2), by its element"], "model": "The clean cell has 257 atoms and is 12.2 × 12.2 Å in the plane. It repeats 18 Å of Si and 12 Å of amorphous SiO₂, with no vacuum. In the plane the Si has r²SCAN's lattice constant (a = 5.444 Å). The film is one small, fully bonded network of about 2.2 g/cm³, which stands in for the glass. The channel's atoms with one, two and three bonds to O number 5, 4 and 3 at interface 1, and 3, 4 and 5 at interface 2. The cell is one of 48 networks that were annealed by switching bonds under a model of springs, with six H atoms on chosen sorts of site. The learned potential PET-MAD relaxed the lowest, and r²SCAN chose among eight for a low energy, a clean gap, a small field in the channel and a usual density. The cell was aged until 47 anneals and pushes with PET-MAD proposed nothing that r²SCAN put 0.01 eV lower. r²SCAN then relaxed its atoms and its period. A real interface has many local structures, and this is only one.", "method": "Plane-wave PAW DFT in our DFT code, with waves that fade out about a cutoff of 510 eV and end at 561, the one k-point (¼, ¼, ¼) and 0.01 eV of Gaussian smearing. The meta-GGA r²SCAN and the screened hybrid HSE06 each relaxed all the atoms, at a fixed lattice. The learned potential PET-MAD, which knows no charge, relaxed 80 starts near this site and proposed 32 forms. Rough neutral single points, and then the relaxed states' orbitals, suggested which charges could be stable with the Fermi level between about -1.6 and 2.7 eV on HSE06's scale below. No charge past ±4 was tried, nor past ±2 in a cell that differs from the clean one only by an O atom or an added H. r²SCAN relaxed the likeliest forms, and some that were built by rule, with the charge +3, +2, +1, 0 or −1. In each charge that it held, it also relaxed any new form among the lowest two that another learned potential found from those forms and 32 or more distortions. That search had two rounds, whose starts and forms are counted together, repeats included. The second had more and other distortions, and handed up to twice as many forms to r²SCAN. HSE06 relaxed the lowest of them and further starts, with the charge +1, 0 or −1. Each charge's lowest state was then solved again, in every functional, with a free spin and a search for lower electronic states. A charge counts only if it stays at the defect. Its periodic images are removed by this study's own solution of Komsa and Pasquarello's model, with a Gaussian charge and a fitted dipole between layers of calculated permittivity, lined up at the far atoms. As a check, HSE06 relaxed each state again in a cell of twice the area, without that search. A layer's band edges are calculated apart, in the same functional on a k-mesh, and lined up by the potential at its inner atoms. They are the bulk material's, and lack a thin layer's confinement, though a monolayer's are those of the lone sheet. A crystal's have r²SCAN's shift from spin–orbit coupling, which nothing else has, and a glass's lie in the tails of its bands. No energy has vibrations or temperature.", "known_errors": "Against 10 measured levels of dangling bonds at Si and SiC under SiO₂, HSE06 was 0.58 eV off on average (28% of the gap). That failed our check, as it did no better between like cases than predicting no change. On Si its +1/0 levels were on average 0.31 eV too low (28%), and its 0/−1 levels 0.13 eV too high (12%). On SiC those of a C adatom over a second-layer C, which may not be the measured centre, were 2.01 eV too high (62%). Against 46 measured levels of main-group defects in bulk crystals, placed in the middle of such stacks' channels, HSE06 gave a value for 43, and was 0.13 eV off on average (7% of the gap). That missed our marks, but beat predicting no change between like cases. Against 24 measured levels of transition metals placed likewise, HSE06 was 0.18 eV off on average (13% of the gap). That passed our check. Against 9 measured levels in insulators, which are less surely assigned, HSE06 gave a value for 7, and was 0.54 eV off on average (8% of the insulator's calculated gap), mostly too low. That missed our marks, but beat predicting no change between like cases. Against 36 measured valence offsets at insulators, HSE06 was 0.73 eV off on average (36% of their size), mostly too low. That missed our marks, but beat predicting no change between like cases. HSE06's isotropic hyperfine couplings were a median of 22% from 9 measured ones. That missed our marks, but beat predicting no change between like cases. This stack's HSE06 barrier for holes from Si into amorphous SiO₂, as a mean over its interfaces, is 0.73 eV (16%) under the median of 4 laboratories' measurements. This stack's HSE06 barrier for electrons from the valence edge of Si into amorphous SiO₂, as a mean over its interfaces, is 0.51 eV (12%) under the median of 2 laboratories' measurements. A 4×4 k-mesh moved r²SCAN's formation energies of seven defects by up to 0.03 eV (about 1%) in a stack on Si that is 12 Å wide, and a Si vacancy's by 0.18 eV (about 5%) in one of 11 Å. The search for forms had one round unless the method says two, and it can miss a lower one, above all in a glass. After one round, a harder search put some charge over 0.1 eV lower in r²SCAN in 18 of 70 random defects, by 0.55 eV on average (19% of those formation energies) and up to 1.3. After two, a third round did so in 8 of 50 others, by 0.47 eV on average (23% of those formation energies) and up to 1.0. A state with fewer than two unpaired electrons had our DFT code's light search for lower electronic states, and its standard one lowered none of 180 such states. In 139 defects, VASP's r²SCAN levels on the same structures differed by 0.02 eV on average (0.8% of the first layer's HSE06 gap).", "notes": ["In HSE06 these atoms have left their sites in the clean stack, by up to 1.8 Å: in charge +1, 0 and −1, O256. The energies and levels of such a charge include that rearrangement.", "A cell of twice the area moves HSE06's energy of charge +1 by -0.31 eV, 0 by -0.37 eV and −1 by -0.39 eV, so the values aren't converged to better than that.", "At a level outside the gap of Si, one of the two charges would in time give its carrier to those bands. It stays at the defect here, since this thin cell's gap is wider or its own atoms hold it."], "conventions": "Edges, levels and orbitals count from each functional's own valence edge of Si, where that layer comes nearest to the defect. A formation energy has the Fermi level there, and exchanges atoms with α-rhombohedral B. A solid element has its r²SCAN structure, a dense k-mesh, and no spin unless it's Cr, Mn, Fe, Co or Ni. Atoms keep their numbers in the clean stack. The near atoms' places count from the defect's centre, with z across the layers. Each is at its periodic image nearest that, so a bond may cross the cell's edge. An IAO charge is an atom's charge in our DFT code's intrinsic atomic orbitals. A distortion includes any shift of whole layers against each other, which so small a cell can exaggerate.", "band_edges_eV": {"HSE06": {"Si": {"valence": 0.0, "conduction": 1.13}, "amorphous SiO₂": {"valence": -3.76, "conduction": 3.71}}, "HISS": {"Si": {"valence": 0.0, "conduction": 1.41}, "amorphous SiO₂": {"valence": -4.24, "conduction": 4.3}}, "TASK": {"Si": {"valence": 0.0, "conduction": 1.0}, "amorphous SiO₂": {"valence": -3.48, "conduction": 5.02}}, "r²SCAN": {"Si": {"valence": 0.0, "conduction": 0.76}, "amorphous SiO₂": {"valence": -3.16, "conduction": 3.2}}, "G₀W₀ from HSE06, in the bulk crystal, on HSE06's scale, with no like correction to the defect's levels": {"known_error": "G₀W₀'s edges aren't shown to be better than the hybrids'. It has no vertex terms or vibrations, its gap of Si is 1.41 eV, or 26% over the 1.12 measured at room temperature, and a start from r²SCAN made seven crystals' gaps 6 to 15% narrower.", "Si": {"valence": -0.55, "conduction": 0.86}}}, "lowest held charges as the Fermi level rises through the gap of Si": {"HSE06": ["+1", "0"], "HISS": ["+1", "0"], "TASK": ["+1", "0"], "r²SCAN": ["+1", "0"]}, "charge_transition_levels": [{"charges": "+1/0", "eV": {"HSE06": 0.35, "HISS": 0.45, "TASK": 0.11, "r²SCAN": 0.11}, "against Si": {"in the gap": ["HSE06", "HISS", "TASK", "r²SCAN"]}, "in_HSE06": {"both_charges_can_be_the_lowest": true, "mass_weighted_distortion_angstrom_root_u": 2.5, "from the edges of Si, eV": {"over_valence": 0.35, "under_conduction": 0.78}, "from the edges of amorphous SiO₂, eV": {"over_valence": 4.11, "under_conduction": 3.36}, "at the fixed atoms of charge +1": {"vertical_level_eV": 0.53, "relaxation_energy_eV": 0.18}, "at the fixed atoms of charge 0": {"vertical_level_eV": 0.11, "relaxation_energy_eV": 0.24}, "eV in a cell of twice the area": 0.29}}, {"charges": "0/−1", "eV": {"HSE06": 1.14, "HISS": 1.48, "TASK": 1.02, "r²SCAN": 0.91}, "against Si": {"over the conduction edge": ["HSE06", "HISS", "TASK", "r²SCAN"]}, "in_HSE06": {"both_charges_can_be_the_lowest": true, "mass_weighted_distortion_angstrom_root_u": 3.7, "from the edges of Si, eV": {"over_valence": 1.14, "under_conduction": -0.02}, "from the edges of amorphous SiO₂, eV": {"over_valence": 4.91, "under_conduction": 2.57}, "at the fixed atoms of charge −1": {"vertical_level_eV": 0.77, "relaxation_energy_eV": 0.38}, "eV in a cell of twice the area": 1.12}}], "U = E(q+1) + E(q−1) − 2E(q), in eV, by q": {"0": {"HSE06": 0.79, "HISS": 1.02, "TASK": 0.91, "r²SCAN": 0.8}}, "charge_states": [{"charge": "+1", "formation_energy_eV": {"HSE06": 0.93, "HISS": 0.79, "r²SCAN": 1.14}, "in_HSE06": {"net_spin_moment_mu_B": 0, "atoms": [{"atom": "B258", "bonds_angstrom": {"O256": 1.357, "O215": 1.367, "Si120": 2.027}, "bond_angles_degrees": [116.2, 118.2, 123.7], "iao_charge": 0.36}, {"atom": "Si115", "bonds_angstrom": {"Si168": 2.295, "Si105": 2.304, "Si106": 2.334}, "bond_angles_degrees": [102.9, 118.6, 129.4], "iao_charge": 0.28, "iao_charge_in_the_clean_stack": 0.58}, {"atom": "O256", "bonds_angstrom": {"B258": 1.357, "Si133": 1.677}, "bond_angles_degrees": [113.8], "iao_charge": -0.67, "iao_charge_in_the_clean_stack": -0.87}, {"atom": "Si120", "bonds_angstrom": {"B258": 2.027, "Si109": 2.334, "Si5": 2.343, "Si107": 2.372}, "bond_angles_degrees": [91.9, 102.2, 110.6, 112.2, 115.9, 122.4], "iao_charge": -0.07, "iao_charge_in_the_clean_stack": 0.48}, {"atom": "Si133", "bonds_angstrom": {"H134": 1.471, "O234": 1.618, "O256": 1.677, "Si126": 2.395}, "bond_angles_degrees": [102.2, 103.1, 104.8, 107.7, 116.7, 123.0], "iao_charge": 1.15, "iao_charge_in_the_clean_stack": 1.17}, {"atom": "O215", "bonds_angstrom": {"B258": 1.367, "Si153": 1.629}, "bond_angles_degrees": [132.3], "iao_charge": -0.68, "iao_charge_in_the_clean_stack": -0.91}], "new_bonds_angstrom": {"Si120–B258": 2.03, "Si133–O256": 1.68, "O215–B258": 1.37, "O256–B258": 1.36}, "broken_bonds_angstrom": {"Si115–O256": 3.03, "Si120–O256": 3.0, "Si133–O215": 2.79}, "largest_move_of_a_host_atom_angstrom": {"within 5 Å": 1.46, "beyond": 0.4}, "localised_orbitals": [{"eV": 0.52, "spin": "both", "filling": 0.0, "share_on_the_near_atoms": 0.46, "largest_shares": {"Si115": 0.39}}], "included_correction_for_periodic_images_eV": 0.04, "near_atoms_angstrom": {"B258": [-0.08, -0.01, -0.09], "O215": [0.61, 0.24, 1.06], "O256": [-1.43, -0.04, 0.01], "Si120": [0.91, 0.16, -1.85], "Si133": [-2.06, 1.08, 1.09], "Si153": [1.6, 1.45, 1.51], "H134": [-1.19, 1.48, 2.2], "Si5": [2.97, 0.39, -0.76], "O226": [2.89, 1.35, 0.56], "O211": [0.89, 2.87, 1.24], "O238": [3.33, -1.11, -0.17], "Si107": [0.16, 2.07, -3.05], "O234": [-3.28, 0.27, 1.78], "Si126": [-2.39, 2.99, -0.31], "Si109": [1.29, -1.66, -3.26], "O183": [0.01, -3.82, 0.9], "Si115": [-3.3, -1.1, -2.13], "Si106": [-2.28, -2.89, -3.22], "Si105": [-3.54, 0.89, -3.27], "Si168": [-5.1, -1.1, -0.71]}}, "change of HSE06's formation energy in a cell of twice the area, eV": -0.31, "higher_forms_without_the_electronic_search": {"r²SCAN": [{"eV_higher": 0.62, "net_spin_moment_mu_B": 0, "new_bonds_angstrom": {"Si120–B258": 2.15, "O183–B258": 1.39, "O256–B258": 1.36}, "broken_bonds_angstrom": {"Si120–O256": 2.95, "Si166–O183": 3.3}}, {"eV_higher": 0.97, "net_spin_moment_mu_B": 0, "new_bonds_angstrom": {"Si128–B258": 1.91, "O238–B258": 1.25}, "broken_bonds_angstrom": {"Si128–O238": 3.13}}, {"eV_higher": 1.13, "net_spin_moment_mu_B": 0, "new_bonds_angstrom": {"Si166–B258": 2.0, "O183–B258": 1.35, "O189–B258": 1.54}, "broken_bonds_angstrom": {"Si166–O183": 2.91}}, {"eV_higher": 1.33, "net_spin_moment_mu_B": 0, "new_bonds_angstrom": {"Si119–B258": 2.03, "Si166–O224": 1.95, "Si166–B258": 1.95, "O183–B258": 1.39}, "broken_bonds_angstrom": {"Si119–Si166": 3.28, "Si166–O183": 2.81}}, {"eV_higher": 1.48, "net_spin_moment_mu_B": 0, "new_bonds_angstrom": {"Si5–B258": 1.97, "O238–B258": 1.25}, "broken_bonds_angstrom": {"Si5–O238": 3.15}}, {"eV_higher": 1.66, "net_spin_moment_mu_B": 0, "new_bonds_angstrom": {"Si5–B258": 1.91, "Si109–B258": 2.02, "Si120–B258": 1.87, "O238–B258": 1.58}, "broken_bonds_angstrom": {"Si5–Si120": 3.01, "Si109–Si120": 2.85}}, {"eV_higher": 2.09, "net_spin_moment_mu_B": 0, "new_bonds_angstrom": {"Si161–B258": 2.02, "Si166–B258": 2.26, "O183–B258": 1.24}, "broken_bonds_angstrom": {"Si161–O183": 3.04, "Si166–O183": 2.93}}]}}, {"charge": "0", "formation_energy_eV": {"HSE06": 1.28, "HISS": 1.24, "r²SCAN": 1.25}, "in_HSE06": {"net_spin_moment_mu_B": 1, "atoms": [{"atom": "B258", "bonds_angstrom": {"O256": 1.346, "O215": 1.369, "Si120": 2.037}, "bond_angles_degrees": [115.8, 118.6, 123.9], "iao_charge": 0.37}, {"atom": "Si115", "bonds_angstrom": {"Si105": 2.306, "Si168": 2.315, "Si106": 2.325}, "bond_angles_degrees": [98.6, 114.6, 122.3], "iao_charge": 0.0, "iao_charge_in_the_clean_stack": 0.58}, {"atom": "O256", "bonds_angstrom": {"B258": 1.346, "Si133": 1.656}, "bond_angles_degrees": [117.3], "iao_charge": -0.66, "iao_charge_in_the_clean_stack": -0.87}, {"atom": "Si120", "bonds_angstrom": {"B258": 2.037, "Si109": 2.344, "Si5": 2.346, "Si107": 2.377}, "bond_angles_degrees": [90.8, 102.2, 110.4, 112.5, 116.2, 123.0], "iao_charge": -0.06, "iao_charge_in_the_clean_stack": 0.48}, {"atom": "Si133", "bonds_angstrom": {"H134": 1.474, "O234": 1.618, "O256": 1.656, "Si126": 2.394}, "bond_angles_degrees": [103.2, 103.9, 105.6, 108.3, 114.8, 121.5], "iao_charge": 1.16, "iao_charge_in_the_clean_stack": 1.17}, {"atom": "O215", "bonds_angstrom": {"B258": 1.369, "Si153": 1.622}, "bond_angles_degrees": [129.9], "iao_charge": -0.69, "iao_charge_in_the_clean_stack": -0.91}], "new_bonds_angstrom": {"Si120–B258": 2.04, "Si133–O256": 1.66, "O215–B258": 1.37, "O256–B258": 1.35}, "broken_bonds_angstrom": {"Si115–O256": 2.99, "Si120–O256": 3.0, "Si133–O215": 2.88}, "largest_move_of_a_host_atom_angstrom": {"within 5 Å": 1.6, "beyond": 0.44}, "hirshfeld_spins": {"Si115": 0.52}, "hyperfine_couplings_MHz": [{"atom": "Si115", "isotope": "Si-29", "isotropic": -306.3, "principal_values": [-441.2, -239.9, -237.8]}, {"atom": "Si95", "isotope": "Si-29", "isotropic": -39.2, "principal_values": [-48.8, -35.2, -33.7]}, {"atom": "Si114", "isotope": "Si-29", "isotropic": -24.9, "principal_values": [-35.4, -20.2, -19.0]}, {"atom": "Si105", "isotope": "Si-29", "isotropic": 12.2, "principal_values": [9.7, 12.5, 14.4]}], "localised_orbitals": [{"eV": 0.13, "spin": "up", "filling": 1.0, "share_on_the_near_atoms": 0.44, "largest_shares": {"Si115": 0.36}}], "included_correction_for_periodic_images_eV": 0.0, "near_atoms_angstrom": {"B258": [0.0, 0.0, 0.0], "O256": [-1.34, -0.03, 0.17], "O215": [0.74, 0.23, 1.13], "Si120": [0.92, 0.18, -1.81], "Si133": [-2.0, 1.13, 1.15], "Si153": [1.69, 1.48, 1.52], "H134": [-1.13, 1.58, 2.25], "Si5": [3.01, 0.4, -0.77], "O211": [0.95, 2.88, 1.22], "O226": [2.97, 1.38, 0.56], "O238": [3.34, -1.1, -0.18], "Si107": [0.15, 2.06, -3.04], "O234": [-3.23, 0.34, 1.85], "Si126": [-2.38, 2.98, -0.32], "Si115": [-3.09, -1.05, -2.02], "Si109": [1.27, -1.65, -3.24], "O183": [0.0, -3.82, 0.89], "Si105": [-3.55, 0.83, -3.27], "Si106": [-2.33, -2.87, -3.25], "Si168": [-5.05, -1.12, -0.78]}}, "change of HSE06's formation energy in a cell of twice the area, eV": -0.37, "higher_forms_without_the_electronic_search": {"r²SCAN": [{"eV_higher": 0.35, "net_spin_moment_mu_B": 1, "new_bonds_angstrom": {"Si120–B258": 2.16, "O183–B258": 1.39, "O256–B258": 1.36}, "broken_bonds_angstrom": {"Si120–O256": 2.94, "Si166–O183": 3.17}}, {"eV_higher": 0.57, "net_spin_moment_mu_B": 1, "new_bonds_angstrom": {"Si166–B258": 2.12, "O183–B258": 1.35, "O256–B258": 1.38}, "broken_bonds_angstrom": {"Si120–O256": 3.31, "Si166–O183": 3.01}}, {"eV_higher": 1.09, "net_spin_moment_mu_B": 1, "new_bonds_angstrom": {"Si166–B258": 1.94, "O183–B258": 1.3}, "broken_bonds_angstrom": {"Si166–O183": 3.11}}, {"eV_higher": 1.21, "net_spin_moment_mu_B": 1, "new_bonds_angstrom": {"Si9–Si133": 2.42, "Si120–B258": 2.17, "Si126–O234": 1.66, "O183–B258": 1.39, "O256–B258": 1.36}, "broken_bonds_angstrom": {"Si9–O234": 3.45, "Si120–O256": 2.96, "Si126–Si133": 3.08, "Si166–O183": 3.18}}, {"eV_higher": 1.3, "net_spin_moment_mu_B": 1, "new_bonds_angstrom": {"Si119–B258": 2.09, "Si166–B258": 1.95, "O183–B258": 1.36}, "broken_bonds_angstrom": {"Si119–Si166": 3.09, "Si166–O183": 2.97}}, {"eV_higher": 1.53, "net_spin_moment_mu_B": 1, "new_bonds_angstrom": {"Si161–B258": 2.02, "Si166–B258": 2.18, "O183–B258": 1.25}, "broken_bonds_angstrom": {"Si161–O183": 2.97, "Si166–O183": 2.9}}, {"eV_higher": 2.11, "net_spin_moment_mu_B": 1, "new_bonds_angstrom": {"Si119–B258": 1.95, "Si128–B258": 1.85, "Si131–B258": 1.93}, "broken_bonds_angstrom": {"Si119–Si128": 2.95, "Si128–Si131": 2.86}}, {"eV_higher": 2.62, "net_spin_moment_mu_B": 1, "new_bonds_angstrom": {"Si109–B258": 2.16, "Si119–B258": 2.1, "Si120–B258": 1.97, "O238–B258": 1.53}}, {"eV_higher": 3.38, "net_spin_moment_mu_B": 1, "new_bonds_angstrom": {"O238–B258": 1.29}, "broken_bonds_angstrom": {"Si5–O238": 3.13}}]}}, {"charge": "−1", "formation_energy_eV": {"HSE06": 2.43, "HISS": 2.72, "r²SCAN": 2.16}, "in_HSE06": {"net_spin_moment_mu_B": 0, "atoms": [{"atom": "B258", "bonds_angstrom": {"O256": 1.338, "O215": 1.369, "Si120": 2.056}, "bond_angles_degrees": [114.6, 117.8, 126.2], "iao_charge": 0.38}, {"atom": "Si115", "bonds_angstrom": {"Si105": 2.312, "Si106": 2.33, "Si168": 2.349}, "bond_angles_degrees": [90.5, 105.9, 109.4], "iao_charge": -0.27, "iao_charge_in_the_clean_stack": 0.58}, {"atom": "O256", "bonds_angstrom": {"B258": 1.338, "Si133": 1.638}, "bond_angles_degrees": [119.1], "iao_charge": -0.66, "iao_charge_in_the_clean_stack": -0.87}, {"atom": "Si120", "bonds_angstrom": {"B258": 2.056, "Si5": 2.359, "Si109": 2.359, "Si107": 2.385}, "bond_angles_degrees": [89.5, 101.5, 107.8, 115.4, 116.5, 123.9], "iao_charge": -0.05, "iao_charge_in_the_clean_stack": 0.48}, {"atom": "Si133", "bonds_angstrom": {"H134": 1.477, "O234": 1.619, "O256": 1.638, "Si126": 2.398}, "bond_angles_degrees": [102.8, 106.3, 107.8, 109.7, 112.1, 118.2], "iao_charge": 1.16, "iao_charge_in_the_clean_stack": 1.17}, {"atom": "O215", "bonds_angstrom": {"B258": 1.369, "Si153": 1.615}, "bond_angles_degrees": [128.6], "iao_charge": -0.69, "iao_charge_in_the_clean_stack": -0.91}], "new_bonds_angstrom": {"Si120–B258": 2.06, "Si133–O256": 1.64, "O215–B258": 1.37, "O256–B258": 1.34}, "broken_bonds_angstrom": {"Si115–O256": 2.93, "Si120–O256": 3.04, "Si133–O215": 2.99}, "largest_move_of_a_host_atom_angstrom": {"within 5 Å": 1.85, "beyond": 0.48}, "localised_orbitals": [{"eV": 0.81, "spin": "both", "filling": 1.0, "share_on_the_near_atoms": 0.48, "largest_shares": {"Si115": 0.38, "Si106": 0.07, "Si105": 0.06}}], "included_correction_for_periodic_images_eV": 0.04, "near_atoms_angstrom": {"B258": [0.09, -0.02, 0.15], "O256": [-1.21, -0.1, 0.45], "O215": [0.91, 0.22, 1.22], "Si120": [0.89, 0.18, -1.73], "Si133": [-1.93, 1.15, 1.22], "Si153": [1.8, 1.53, 1.53], "H134": [-1.09, 1.7, 2.31], "Si5": [3.03, 0.43, -0.77], "O211": [1.01, 2.89, 1.2], "O226": [3.07, 1.42, 0.55], "Si115": [-2.79, -0.95, -1.87], "O238": [3.35, -1.08, -0.19], "Si107": [0.12, 2.04, -3.02], "Si126": [-2.36, 2.92, -0.34], "O234": [-3.2, 0.45, 1.95], "Si109": [1.24, -1.62, -3.21], "O183": [-0.02, -3.82, 0.87], "Si105": [-3.56, 0.73, -3.26], "Si106": [-2.4, -2.79, -3.24], "Si168": [-4.92, -1.14, -0.89]}}, "change of HSE06's formation energy in a cell of twice the area, eV": -0.39, "higher_forms_without_the_electronic_search": {"r²SCAN": [{"eV_higher": 0.24, "net_spin_moment_mu_B": 0, "new_bonds_angstrom": {"Si120–B258": 2.17, "O183–B258": 1.37, "O256–B258": 1.36}, "broken_bonds_angstrom": {"Si120–O256": 2.94, "Si166–O183": 2.99}}, {"eV_higher": 0.5, "net_spin_moment_mu_B": 0, "new_bonds_angstrom": {"Si115–B258": 2.16, "O183–B258": 1.35, "O256–B258": 1.36}, "broken_bonds_angstrom": {"Si115–O256": 2.92, "Si166–O183": 2.92}}, {"eV_higher": 0.7, "net_spin_moment_mu_B": 0, "new_bonds_angstrom": {"Si120–O183": 1.79, "Si161–B258": 2.03, "Si166–B258": 2.08, "O183–B258": 1.32}, "broken_bonds_angstrom": {"Si107–Si120": 2.79, "Si161–O183": 3.08, "Si166–O183": 2.89}}, {"eV_higher": 0.84, "net_spin_moment_mu_B": 0, "new_bonds_angstrom": {"Si120–B258": 2.15, "Si166–B258": 2.04, "O183–B258": 1.34}, "broken_bonds_angstrom": {"Si107–Si120": 3.28, "Si166–O183": 3.04}}, {"eV_higher": 1.38, "net_spin_moment_mu_B": 0, "new_bonds_angstrom": {"Si119–B258": 2.09, "Si166–B258": 1.98, "O183–B258": 1.37}, "broken_bonds_angstrom": {"Si119–Si166": 3.25, "Si166–O183": 2.96}}, {"eV_higher": 2.13, "net_spin_moment_mu_B": 0, "new_bonds_angstrom": {"Si119–B258": 2.04, "Si128–B258": 1.91, "Si131–B258": 2.06, "Si166–B258": 2.0}, "broken_bonds_angstrom": {"Si128–Si131": 2.66}}]}}], "charges_tried_and_not_held": {"r²SCAN": {"+3": "a hole lay in the stack's own filled states, wholly or in part", "+2": "a hole lay in the stack's own filled states, wholly or in part"}}, "agreement_of_the_functionals": {"formation_energies_of_one_sign": "3 of 3"}, "run_times": ["r²SCAN relaxation in our DFT code (257 atoms): 65 s on 16 vCPUs (AMD EPYC).", "search of the defect's forms with the learned potential PET-MAD, 2 runs (258 atoms): 462 to 581 s each on 16 vCPUs (AMD EPYC, Intel Xeon).", "r²SCAN single point with a search for lower states in our DFT code (257 atoms): 113 s on 16 vCPUs (AMD EPYC).", "r²SCAN rough single points on the proposed forms in our DFT code, 8 runs (258 atoms): 112 to 134 s each on 16 vCPUs (AMD EPYC 9755, Intel Xeon 6975P-C).", "r²SCAN relaxation in our DFT code, 44 runs (257 to 258 atoms): 11 to 32 s each on one H100.", "relaxations with a learned potential, and not DFT, 6 runs (258 atoms): 7 to 17 s each on one shared H100.", "r²SCAN single point with a search for lower states in our DFT code, 6 runs (258 atoms): 12 to 14 s each on one H100.", "HSE06 relaxation in our DFT code (257 atoms): 22 s on one H200.", "HSE06 single point with a search for lower states in our DFT code (257 atoms): 37 s on one H200.", "HSE06 relaxation in our DFT code, 6 runs (258 to 515 atoms): 16 to 76 s each on one H100.", "HSE06 single point with a search for lower states in our DFT code, 6 runs (258 atoms): 34 to 42 s each on one H100.", "HISS single point with a search for lower states in our DFT code, 3 runs (258 atoms): 49 to 59 s each on one H100.", "HISS single point with a search for lower states in our DFT code (257 atoms): 46 s on one H200.", "TASK single point with a search for lower states in our DFT code, 3 runs (258 atoms): 12 to 16 s each on one H100.", "TASK single point with a search for lower states in our DFT code (257 atoms): 122 s on 16 vCPUs (AMD EPYC).", "HSE06 relaxation in our DFT code (514 atoms): 777 s on 60 vCPUs (Intel Xeon)."]}